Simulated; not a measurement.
{"formula": "Ba3GaSb2O9", "space_group": "P-3m1", "property": "Bader charges", "method": {"name": "r²SCAN, with Bader's analysis of the density", "program": "our DFT code", "known_error": "In our tests on over 100 crystals, our DFT code's and VASP's mean charges of an element differed by 0.01 e in the median, and by about 0.3 e at most, in perchlorates, where our DFT code's match a calculation with all the electrons."}, "notes": ["A Bader charge is not an oxidation state: in a salt it's usually smaller, and in an alloy it also counts how the atoms share the space.", "Our own script averages the atoms' charges, and gives any maximum of the density on a bond between two like atoms of a non-metal or metalloid to those atoms.", "Electrons between the atoms, as in an electride, count as an atom's unless the density has a maximum there.", "The values leave out spin–orbit coupling."], "caution": "The crystal's structure or ground state is in some doubt; see the notes after the results.", "values": {"mean_charges_e": {"Ba": 1.59, "Ga": 1.96, "Sb": 2.73, "O": -1.35}, "mean_basin_volumes_Å3": {"Ba": 21.3, "Ga": 7.5, "Sb": 10.0, "O": 12.8}}, "structure": {"cell": {"a": 5.796, "c": 7.112}, "sites": [["Ba", "1a", 0, 0, 0], ["Ba", "2d", "1/3", "2/3", 0.3374], ["Ga", "1b", 0, 0, 0.5], ["Sb", "2d", "1/3", "2/3", 0.8238], ["O", "3e", 0.5, 0, 0], ["O", "6i", 0.1657, 0.8343, 0.6659]], "relaxed_in": "r²SCAN", "starting_structure": "a calculated one from the Alexandria database"}, "ground_state": {"method": "r²SCAN", "program": "our DFT code", "energy_above_hull_meV_per_atom": 30, "magnetic_order": "none"}, "notes_on_the_results": {"notes": ["The remaining notes are on the crystal's structure and ground state.", "By the formula's charges, its Sb has a partly filled s shell, so in the real crystal those ions may split into two valences and open a gap. In our tests BaBiO₃, SrBiO₃ and BiO₂ were metals with one Bi site, but had gaps in lower forms with two."]}, "run_times": {"this_property": ["Our DFT code, r²SCAN single point with Bader charges (15 atoms, 525 k-points): 11 s on 16 vCPUs (AMD EPYC)."]}}